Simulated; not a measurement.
{"what": "Decomposition of NH2CH2CH2NH2 in the gas", "formula": "C2H8N2", "about": "The first step by which one uncharged molecule falls into two, in the gas, which competes with atomic layer deposition. Routes of several steps, chains of radicals, reactions between molecules and those on surfaces weren't searched, and any of them can be far faster. The molecule is a precursor, a co-reactant or a possible by-product of a cycle that deposits a conductor, and may never have been made. Formulas show which atoms are joined, and no multiple bonds.", "method": {"program": "The DFT code, in Gaussian basis sets, with all electrons and scalar relativity (X2C), but for the values that are marked as in plane waves.", "search": "The learned potential OrbMol-v2 searched each species' shapes, conformers and spins. It also ranked the breaking of every bond outside a ring, and the usual eliminations, in which an atom or group moves through a ring of up to six to another that then leaves. It sought the saddles of up to six with low products. DFT followed the loss of each ligand from a metal, and what the potential found likeliest of the rest. Retro-ene steps, those that break two bonds of a ring, and most within one alkyl group weren't searched.", "structures": "The lowest few forms of each low spin, and the saddles, were relaxed in PBE0-D3(BJ), which also gave the harmonic vibrations. That used x2c-TZVPPall on C and H, and the energies' basis on other atoms.", "energies": "Single points on those structures, each with a search for lower electronic states, in x2c-TZVPPall (quadruple zeta from K on) with added diffuse functions, and with no counterpoise correction. Open shells are unrestricted, and so is a singlet where that lowers it. Each species has the spin that is lowest in ωB97M-V, which is the main method, and a saddle has the molecule's. ωB97M(2) is a double hybrid, which can fail badly for a partly filled d shell.", "CCSD(T)": "On restricted Hartree–Fock orbitals, in x2c-TZVPPall, plus MP2's change on going to x2c-QZVPPall with added diffuse functions. Hf to Hg instead have cc-pwCVTZ-PP and cc-pwCVQZ-PP, with core potentials. The valence is correlated, with any shells just under it. It isn't extrapolated to a complete basis.", "plane_waves": "Four functionals that are used on metals' surfaces are shown for comparison, and enter no rate. They are PAW single points on the same structures and spins, with 10 Å or more between periodic images, and cutoffs centred on 510 or 570 eV. RPBE has no dispersion, and optB88-vdW is close kin to rev-vdW-DF2, so their agreement shows little.", "thermal_terms": "An ideal gas of rigid rotors with unscaled harmonic vibrations, in one conformer. The entropy of modes under about 100 cm⁻¹ is damped by Grimme's formula. All the methods share these terms, and the spin–orbit shift.", "charges_and_bond_orders": "Intrinsic charges come from the DFT code's own form of intrinsic atomic orbitals, and bond orders are Wiberg–Mayer indices in similar orbitals.", "rates": "A channel with a saddle has transition-state theory's rate, with no tunnelling. One without is a rough ceiling, as no path was calculated: the equilibrium constant, times the rate at which its products would rejoin at every collision of hard spheres 5 Å across. That ceiling and kT/h cap every channel. A barrier to rejoining, a change of spin or the need to line up can make the real rate lower by powers of ten. Each is then slowed to 100 Pa of N2 by Lindemann and Hinshelwood's formula, with strong collisions and harmonic states. They're forward rates alone, and an error of 10 kJ/mol changes one 8-fold at 300 °C. The shared entropies' error can be tenfold too, and isn't in the spread."}, "check_against_measurements": "On 36 measured main-group bond enthalpies (nearly all to H, halogens or alkyls, and none of them to Ga or In), ωB97M-V is off by a mean of 10 kJ/mol (3.1%), and passes the marks that were set beforehand. A check on 9 measured activation energies (of β-hydride elimination from alkyls of B, Al and Ga, and of the decay of SiH4, Si2H6 and GeH4) missed its marks, as only 5 gave a saddle in PBE0. With ωB97M-V added for such saddles, 9 of the same cases give one, and ωB97M-V is off by a mean of 10 kJ/mol (6.3%), and most on Si2H6, whose saddle lies under its products. Its changes between like molecules are 83% off, and too few are clear for a verdict. Those had too few cases like this molecule's fastest channel to check it. Against 5 measured rates of silanes' and aluminium alkyls' eliminations at high pressure, the rates were off by a mean factor of 18.1 in ωB97M-V, 19.8 in PBE0-D3(BJ) and 86.0 in r²SCAN-D4. As free-energy barriers, in ωB97M-V, 8 differences between them of over 0.2 eV (0.68 on average) were 29% off, and 100% had the right sign. So ωB97M-V missed our pass mark (tenfold, with differences under 50% off and 85% right in sign). No transition metal's rate was checked, nor the slowing at low pressure.", "searched": {"starts_of_the_molecule": 32, "channels_ranked_by_the_learned_potential": 6, "saddles_sought": 2, "saddles_that_it_found": 2}, "channels": [{"reaction": "NH2CH2CH2NH2 → 2 CH2NH2", "how": "a covalent bond breaks", "products_less_the_molecule": {"enthalpy_at_298_K_kJ_per_mol": {"ωB97M-V": 310.5, "PBE0-D3(BJ)": 298.2, "r²SCAN-D4": 278.4, "ωB97M(2)": 318.6, "CCSD(T)": 317.2}, "agreement": "They agree on its sign, and span 40 kJ/mol, or 13% of ωB97M-V's.", "the_same_in_plane_waves": {"rev-vdW-DF2": 292.2, "r²SCAN+rVV10": 280.5, "optB88-vdW": 286.7, "RPBE": 259.4}, "PBE0-D3(BJ)_entropy_at_298_K_and_1_bar_J_per_mol_K": 183}, "ceiling_on_the_forward_rate_at_300_°C": {"log10_per_s_in_100_Pa_of_N2": {"ωB97M-V": -9.0, "PBE0-D3(BJ)": -8.0, "r²SCAN-D4": -6.4, "ωB97M(2)": -9.7, "CCSD(T)": -9.6}, "in_ωB97M-V": {"at_high_pressure": {"log10_per_s": -9.0, "Arrhenius_energy_kJ_per_mol": 311, "log10_of_the_prefactor_per_s": 19.4}, "log10_of_the_share_of_10_Pa_of_this_reactant_that_this_step_alone_would_split_at_equilibrium": -7.6}}}, {"reaction": "NH2CH2CH2NH2 → CH2CH2NH2 + NH2", "how": "a covalent bond breaks", "products_less_the_molecule": {"enthalpy_at_298_K_kJ_per_mol": {"ωB97M-V": 364.4, "PBE0-D3(BJ)": 352.7, "r²SCAN-D4": 327.5, "ωB97M(2)": 368.6, "CCSD(T)": 358.4}, "agreement": "They agree on its sign, and span 41 kJ/mol, or 11% of ωB97M-V's.", "the_same_in_plane_waves": {"rev-vdW-DF2": 357.7, "r²SCAN+rVV10": 330.0, "optB88-vdW": 347.3, "RPBE": 316.7}, "PBE0-D3(BJ)_entropy_at_298_K_and_1_bar_J_per_mol_K": 175}, "ceiling_on_the_forward_rate_at_300_°C": {"log10_per_s_in_100_Pa_of_N2": {"ωB97M-V": -14.0, "PBE0-D3(BJ)": -12.9, "r²SCAN-D4": -10.6, "ωB97M(2)": -14.3, "CCSD(T)": -13.4}, "in_ωB97M-V": {"at_high_pressure": {"log10_per_s": -14.0, "Arrhenius_energy_kJ_per_mol": 365, "log10_of_the_prefactor_per_s": 19.3}, "log10_of_the_share_of_10_Pa_of_this_reactant_that_this_step_alone_would_split_at_equilibrium": -10.0}}}, {"reaction": "NH2CH2CH2NH2 → CH2CHNH2 + NH3", "how": "H moves from C to N through a ring of 4 atoms, and the bond between that N and C breaks", "products_less_the_molecule": {"enthalpy_at_298_K_kJ_per_mol": {"ωB97M-V": 29.6, "PBE0-D3(BJ)": 36.8, "r²SCAN-D4": 24.9, "ωB97M(2)": 32.3, "CCSD(T)": 30.0}, "agreement": "They agree on its sign, and span 12 kJ/mol, or 40% of ωB97M-V's.", "the_same_in_plane_waves": {"rev-vdW-DF2": 22.5, "r²SCAN+rVV10": 28.4, "optB88-vdW": 20.6, "RPBE": -1.1}, "PBE0-D3(BJ)_entropy_at_298_K_and_1_bar_J_per_mol_K": 155}, "saddle": {"notes": "It's the lowest of 56 tries with the learned potential, refined in PBE0-D3(BJ). It was followed downhill to both sides in PBE0-D3(BJ).", "over_the_molecule": {"enthalpy_at_298_K_kJ_per_mol": {"ωB97M-V": 297.0, "PBE0-D3(BJ)": 287.9, "r²SCAN-D4": 286.2, "ωB97M(2)": 301.4, "CCSD(T)": 301.3}, "agreement": "They agree on its sign, and span 15 kJ/mol, or 5% of ωB97M-V's.", "the_same_in_plane_waves": {"rev-vdW-DF2": 263.0, "r²SCAN+rVV10": 285.5, "optB88-vdW": 270.4, "RPBE": 263.6}, "PBE0-D3(BJ)_entropy_at_298_K_and_1_bar_J_per_mol_K": 3}, "in_PBE0-D3(BJ)": {"imaginary_wavenumber_cm⁻¹": 941, "breaking": [{"bond": "C–H", "length_Å": 1.804, "PBE0_order": 0.27}, {"bond": "C–N", "length_Å": 1.556, "PBE0_order": 0.85}], "forming": [{"bond": "N–H", "length_Å": 1.126, "PBE0_order": 0.58}], "atoms_Å": "N 0.000 0.000 0.000; H 0.779 -0.267 0.580; H 0.352 0.439 -0.845; C -0.989 -1.029 -0.192; H -0.749 -2.551 0.746; H -1.960 -0.599 -0.436; C -0.654 -2.195 -1.056; H -1.500 -2.579 -1.629; H 0.228 -2.116 -1.703; N -0.337 -3.289 0.003; H 0.659 -3.465 0.123; H -0.827 -4.177 -0.108"}}, "forward_rate_at_300_°C": {"log10_per_s_in_100_Pa_of_N2": {"ωB97M-V": -13.9, "PBE0-D3(BJ)": -13.1, "r²SCAN-D4": -12.9, "ωB97M(2)": -14.3, "CCSD(T)": -14.3}, "in_ωB97M-V": {"at_high_pressure": {"log10_per_s": -13.9, "Arrhenius_energy_kJ_per_mol": 301, "log10_of_the_prefactor_per_s": 13.6}, "log10_of_the_share_of_10_Pa_of_this_reactant_that_this_step_alone_would_split_at_equilibrium": 0.0}}}], "these_channels_together": {"conditions": "10 Pa of the vapour in 100 Pa of N2. In ωB97M-V at 300 °C the fastest is NH2CH2CH2NH2 → 2 CH2NH2, which has only a ceiling. It's for single molecules, with no oligomer counted.", "fastest_of_them_at_300_°C": "the same in every method", "log10_of_the_ceiling_on_the_forward_rate_per_s": {"100 °C": {"ωB97M-V": -24.1, "PBE0-D3(BJ)": -22.4, "r²SCAN-D4": -19.7, "ωB97M(2)": -25.3, "CCSD(T)": -25.1}, "200 °C": {"ωB97M-V": -15.0, "PBE0-D3(BJ)": -13.6, "r²SCAN-D4": -11.5, "ωB97M(2)": -15.9, "CCSD(T)": -15.7}, "300 °C": {"ωB97M-V": -9.0, "PBE0-D3(BJ)": -8.0, "r²SCAN-D4": -6.4, "ωB97M(2)": -9.7, "CCSD(T)": -9.6}, "400 °C": {"ωB97M-V": -4.9, "PBE0-D3(BJ)": -4.1, "r²SCAN-D4": -2.9, "ωB97M(2)": -5.5, "CCSD(T)": -5.4}}, "spread_across_methods_in_powers_of_ten": {"100 °C": 5.6, "200 °C": 4.3, "300 °C": 3.4, "400 °C": 2.6}, "°C_at_which_the_ceiling_on_the_forward_rate_reaches_0.01_per_s": {"ωB97M-V": 505, "PBE0-D3(BJ)": 475, "r²SCAN-D4": 435, "ωB97M(2)": 520, "CCSD(T)": 520}, "°C_at_which_NH2CH2CH2NH2 → 2 CH2NH2_alone_would_split_1%_of_10_Pa_of_its_reactant_at_equilibrium": {"ωB97M-V": 670, "PBE0-D3(BJ)": 635, "r²SCAN-D4": 575, "ωB97M(2)": 695, "CCSD(T)": 690}}, "species": [{"species": "NH2CH2CH2NH2", "spin_in_ωB97M-V": "singlet", "in_PBE0-D3(BJ)": {"bond_lengths_Å": {"N–H": [1.01], "C–N": [1.45, 1.46], "C–H": [1.09, 1.1], "C–C": [1.51]}, "dipole_moment_D": 1.86, "highest_filled_level_eV": -6.58, "orbital_gap_eV": 6.34, "zero_point_energy_kJ_per_mol": 292.3, "entropy_at_298_K_J_per_mol_K": 303, "atoms_Å": "N 0.000 0.000 0.000; H 0.362 0.491 -0.807; H -0.303 0.699 0.663; C -1.097 -0.881 -0.381; H -1.599 -1.206 0.533; H -1.849 -0.398 -1.020; C -0.556 -2.106 -1.089; H -1.396 -2.731 -1.408; H -0.039 -1.777 -2.006; N 0.286 -2.863 -0.182; H 0.977 -2.238 0.215; H 0.777 -3.603 -0.664"}}, {"species": "CH2NH2", "spin_in_ωB97M-V": "doublet", "in_PBE0-D3(BJ)": {"bond_lengths_Å": {"C–H": [1.08], "C–N": [1.39], "N–H": [1.01]}, "atoms_Å": "C 0.000 0.000 0.000; H 0.101 -1.037 0.288; H -0.968 0.472 0.088; N 1.110 0.810 0.179; H 1.041 1.735 -0.213; H 1.998 0.386 -0.035"}}, {"species": "CH2CH2NH2", "spin_in_ωB97M-V": "doublet", "in_PBE0-D3(BJ)": {"bond_lengths_Å": {"C–H": [1.08, 1.09], "C–C": [1.48], "C–N": [1.47], "N–H": [1.01]}, "atoms_Å": "C 0.000 0.000 0.000; H 0.978 0.362 0.292; H -0.768 -0.036 0.763; C -0.197 -0.684 -1.301; H 0.425 -0.231 -2.076; H -1.232 -0.591 -1.637; N 0.123 -2.121 -1.272; H 1.084 -2.251 -0.977; H -0.449 -2.584 -0.575"}}, {"species": "NH2", "spin_in_ωB97M-V": "doublet", "in_PBE0-D3(BJ)": {"bond_lengths_Å": {"N–H": [1.03]}, "atoms_Å": "N 0.000 0.000 0.000; H 0.646 0.150 -0.782; H -0.129 -1.017 0.002"}}, {"species": "CH2CHNH2", "spin_in_ωB97M-V": "singlet", "in_PBE0-D3(BJ)": {"bond_lengths_Å": {"C–H": [1.08, 1.09], "C–C": [1.33], "C–N": [1.38], "N–H": [1.0, 1.01]}, "atoms_Å": "C 0.000 0.000 0.000; H -0.462 0.500 0.838; H -0.613 -0.674 -0.588; C 1.277 0.233 -0.298; H 1.857 0.919 0.312; N 1.974 -0.262 -1.383; H 1.559 -1.053 -1.847; H 2.966 -0.364 -1.259"}}, {"species": "NH3", "spin_in_ωB97M-V": "singlet", "in_PBE0-D3(BJ)": {"bond_lengths_Å": {"N–H": [1.01]}, "atoms_Å": "N 0.000 0.000 0.000; H 0.596 0.216 -0.789; H -0.093 -1.007 0.032; H -0.916 0.374 -0.212"}}], "relaxed_again_in_plane_waves": {"method": "From the same search, relaxed in rev-vdW-DF2 with the spin held, and with vibrations by finite differences. Its entropy is harmonic, at 1 bar, with softer modes raised to 50 cm⁻¹.", "species": [{"species": "NH2CH2CH2NH2", "in_rev-vdW-DF2": {"spin": "singlet", "entropy_at_298_K_J_per_mol_K": 299, "wavenumbers_cm⁻¹_(imaginary_as_negative)": "178 227 284 342 495 781 820 855 898 975 1026 1088 1141 1178 1280 1296 1356 1381 1443 1455 1586 1601 2817 2873 2955 2976 3379 3385 3465 3470"}}]}, "run_times": ["search over shapes, conformers and spins, with the learned potential OrbMol-v2, 6 runs (3 to 12 atoms): 10 to 23 s each on 4 vCPUs (AMD EPYC).", "rev-vdW-DF2 relaxations and vibrations in plane waves, in the DFT code (12 atoms): 515 s on 8 vCPUs (AMD EPYC).", "single points in four functionals in plane waves, in the DFT code, 8 runs (3 to 12 atoms): 43 to 137 s each on 8 vCPUs (AMD EPYC).", "PBE0-D3(BJ) relaxations and vibrations, in the DFT code, 6 runs (3 to 12 atoms): 8 to 53 s each on 4 vCPUs (AMD EPYC).", "single points in four functionals, with PBE0's charges and bond orders, in the DFT code, 7 runs (3 to 12 atoms): 8 to 75 s each on 4 vCPUs (AMD EPYC).", "survey of the ways to fall apart, with the learned potential OrbMol-v2 (12 atoms): 34 s on 4 vCPUs (AMD EPYC).", "CCSD(T) in a triple-zeta basis, and MP2 in a quadruple-zeta one, in the DFT code, 4 runs (8 to 12 atoms): 8 to 41 s each on 8 vCPUs (AMD EPYC).", "CCSD(T) in a triple-zeta basis, and MP2 in a quadruple-zeta one, in the DFT code, 3 runs (3 to 6 atoms): 4 to 13 s each on 4 vCPUs (AMD EPYC).", "search for a saddle point, with the learned potential OrbMol-v2, 2 runs (12 atoms): 181 to 352 s each on 4 vCPUs (AMD EPYC).", "PBE0-D3(BJ) saddle search and vibrations, in the DFT code (12 atoms): 154 s on 4 vCPUs (AMD EPYC)."]}